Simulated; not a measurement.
{"formula": "RhO(OH)", "space_group": "Pmn2_1", "property": "band gap", "method": {"name": "HSE06, without phonons or spin–orbit coupling, but for the values that name the coupling", "program": "dft", "known_error": "In our tests on 13 compounds of Ru, Rh or Os without moments, to which it gave under 2.3 eV, HSE06's gap was always wider than the measured one, by 0.35 eV on average."}, "notes": ["If this gap lies between the filled and the empty d levels of Rh, excitations within that shell can absorb light far below it.", "HSE06's band edges were sought on its k-mesh, at points where the ground state's bands lie at or near their edges, and where its own levels pointed to a narrower gap. So a place that symmetry doesn't fix is usually taken from those bands, and is only rough.", "Coordinates of k are in the reciprocal axes of the conventional cell."], "values": {"band_gap_eV": 2.8, "gap_type": "indirect", "valence_top_at": "near k = (0.4, 0, 0.25)", "conduction_bottom_at": "Γ", "least_direct_gap_eV": 3.24, "least_direct_gap_at": "near k = (0.42, 0.1, 0.34)", "band_gap_with_spin_orbit_eV": 2.78}, "structure": {"cell": {"a": 3.094, "b": 4.312, "c": 4.937}, "sites": [["Rh", "2a", 0, 0.2424, 0], ["O", "2a", 0, 0.0178, 0.362], ["O", "2a", 0, 0.4853, 0.6405], ["H", "2a", 0, 0.2848, 0.5143]], "relaxed_in": "r²SCAN", "starting_structure": "a calculated one from the Open Quantum Materials Database"}, "ground_state": {"method": "r²SCAN", "program": "dft", "energy_above_hull_meV_per_atom": 0, "band_gap_eV": 1.36, "magnetic_order": "none"}, "notes_on_the_results": {"notes": ["The gap with spin–orbit coupling is HSE06's, less the 0.02 eV that the coupling takes from the gap in r²SCAN on this structure."]}, "run_times": {"this_property": ["HSE06 single point with band energies (8 atoms, 250 k-points, bands at 11 k-points): 29 s on 16 vCPUs (Intel Xeon).", "r²SCAN+SOC single point with band energies (8 atoms, 144 k-points, with a search for the band edges over many further k-points): 12 s on 16 vCPUs (Intel Xeon).", "Together these used 11 vCPU-minutes.", "Of these, the runs added for a study of the band edges with spin–orbit coupling (methods run: r²SCAN+SOC) used 3.2 vCPU-minutes.", "A calculation may also rest on runs that weren't added for it."]}}